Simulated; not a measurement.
{"title": "Ligand's substitution by a radical, on hydroxylated monoclinic HfO₂(-111), with 2.3 terminal OH and 2.3 bridging OH per nm²: first HfCl₄ binds at O–H and loses Cl as HCl; and in this step the radical OH replaces the grafted group's Cl, which leaves as a radical", "sort": "ligand's substitution by a radical", "process": "Steps of this sort occur in a plasma's half-cycle of atomic layer deposition. These molecules and this surface are one of many combinations that were calculated for comparison, and need not be a working process.", "equation": "O–HfCl₃* + OH → O–HfCl₂(OH)* + Cl", "notation": "A star marks what is bound to the surface. The atoms before a grafted atom count the surface's hydrogens that its ligands have taken, and it may be bonded to more.", "surface": "hydroxylated monoclinic HfO₂(-111), with 2.3 terminal OH and 2.3 bridging OH per nm², carrying the product of O–H* + HfCl₄ → O–HfCl₃* + HCl. Its Hf atom is bonded to two O and one OH of the face's own", "molecules": ["HfCl₄, hafnium tetrachloride", "OH, hydroxyl radical"], "series": [{"series": "on several surfaces: first HfCl₄ binds at X–H and loses Cl as HCl; and in this step the radical OH replaces the grafted group's Cl, which leaves as a radical", "what_changes": "the surface", "here": "hydroxylated monoclinic HfO₂(-111), with 2.3 terminal OH and 2.3 bridging OH per nm²"}, {"series": "on hydroxylated monoclinic HfO₂(-111), with 2.3 terminal OH and 2.3 bridging OH per nm²: first HfL₄ binds at O–H and loses L as HL; and in this step the radical OH replaces the grafted group's L, which leaves as a radical", "what_changes": "the ligand L", "here": "Cl"}, {"series": "on hydroxylated monoclinic HfO₂(-111), with 2.3 terminal OH and 2.3 bridging OH per nm²: first HfCl₄ binds at O–H and loses Cl as HCl; and in this step the radical R replaces the grafted group's Cl, which leaves as a radical", "what_changes": "the radical R", "here": "OH"}], "method": {"slab": "The slab was cut from the bulk crystal, with 3 trilayers, of which the lowest is held. Water was split on it, at places that were sought with the learned potential PET-MAD and ranked in r²SCAN+rVV10. Its back has the same ending, which is held too. The cell has r²SCAN+rVV10's own lattice constants. A terminal OH can lean over to bridge two Hf at almost no change of energy, so an adsorbate can move it. On the like face of ZrO₂ every OH is bridging. For this record DFT relaxed all but the 45 held atoms of the slab's 129 (Hf₃₇H₁₁O₇₈Cl₃), in a periodic cell of 11.87 by 12.09 Å at 114° (1.31 nm²) that is 25 Å high.", "dft": "Plane-wave PAW DFT in our DFT code, with a cutoff of 540 eV (around which the plane waves fade out), the Γ point alone, Gaussian smearing of 0.01 eV and a dipole correction. Each gas is one molecule in a box, at the same cutoff. Structures were converged on r²SCAN+rVV10's own forces, to 0.03 eV/Å unless a doubt says otherwise, by our optimiser, in which a learned potential only chooses the next point. Each energy is then a single point with a search for lower electronic states, magnetic ones included. The values in HSE06-D3(BJ), rev-vdW-DF2, RPBE and ωB97M-V are such single points on r²SCAN+rVV10's structures, and not those methods' own minima or saddles. RPBE has no dispersion term, so can put a state that dispersion binds, as it does a large adsorbed molecule, far too high.", "search": "Paths were searched with the potential PET-MAD (PET-MAD-S 1.6, learned from r²SCAN without spin), with D3(BJ) added. From 3 choices of reacting atoms it relaxed 160 poses with the bonds half made, tried to climb from 32 of them to saddles, and drove the bonds from 52 other starts, and found 0 paths. A path, or another reaction altogether, may exist.", "zero_point_terms": "They are harmonic, from the vibrations of 11 atoms at and around the reacting bonds, with all the others held. Each is for r²SCAN+rVV10's own states, and needn't suit a method whose value is between others.", "warnings": "The optimiser's points go through the program's interface for dynamics, which can warn of a trajectory's energy whenever the search jumps to an unrelated structure. A real change of electronic state at a given structure shows against its single point, and is then listed as a doubt."}, "known_errors": ["This sort of step hasn't been checked against measurements. Where 17 of our saddles' energies from the gas were set against experiments, mostly for small molecules on silicon and metals, r²SCAN+rVV10 was off by 0.38 eV on average (70% of their mean size), and too low in 16. On the same structures the error was 0.30 eV (55%) in rev-vdW-DF2, 0.28 eV (51%) in RPBE.", "In 97 random steps of this kind, searched with one potential, a second search with twice the tries found a path more than 0.1 eV lower, or one with no barrier, in 16, where barriers averaged 0.9 eV. Three slower ones hadn't ended, and neither search can find a mechanism that wasn't among its routes.", "On our structures, mostly of non-metals, VASP's single points repeated 133 of r²SCAN+rVV10's barriers to 0.008 eV on average (1% of their mean size), and 159 reaction energies to 0.012 eV (1%). A finer k-mesh moved such values by under 0.01 eV on average (under 1%), and by 0.17 eV at most.", "Energies are electronic ones, extrapolated to no smearing, with no zero-point, thermal or entropy terms and no spin–orbit coupling. They hold for this slab and coverage, and the slab's size wasn't varied for this case."], "reacting_bonds": {"where_the_product's_search_began": "at the grafted Hf", "bonds_to_form": ["Hf126–O130"], "bonds_to_break": ["Hf126–Cl129"]}, "outcome": "No path for this step was found, so the barrier is unknown. One search ended thus: “The search with the potential found no path.” The product is the lowest that a separate search with the potential found, relaxed by DFT.", "values": [{"quantity": "barrier", "definition": "No path was found.", "eV": null}, {"quantity": "reaction energy", "definition": "The energy of the products apart less that of the reactants apart. It's negative where the step releases energy.", "eV": {"r²SCAN+rVV10": -0.82, "HSE06-D3(BJ)": -0.75, "rev-vdW-DF2": -0.95, "RPBE": -0.88, "ωB97M-V": -0.89}, "agreement": "The slab's 4 methods with dispersion agree on the sign, and span 0.20 eV, or 24% of r²SCAN+rVV10's value. RPBE, without dispersion, has the same sign as r²SCAN+rVV10.", "zero_point_term_to_add_eV": {"r²SCAN+rVV10": 0.13}}], "states": {"about": "All of these are r²SCAN+rVV10's, unless a key names another method. An atom's number is its place in the cell, and a bonded neighbour is any atom within about 1.3 times the sum of the covalent radii, which at a saddle can be a mere contact. Stiff vibrations are the harmonic ones above 1300 cm⁻¹, of the atoms around the reacting bonds alone. Atoms' moments are Hirshfeld's. A slab's gap and edges are those of the whole thin slab at its k-points, surface states and underside included, so they aren't the material's own. Where a molecule has no bound empty level, its LUMO is a state of its box. The dipole is the whole cell's, and is positive where its positive end is on top.", "in_order": [{"state": "the surface before the step", "is": "a minimum", "lengths_Å": {"Hf126–Cl129": 2.5}, "stiff_vibrations_per_cm": [3817], "bonded_neighbours_Å": {"Hf126": "O116 1.99, O121 2.05, O96 2.22, Cl128 2.35, Cl129 2.50, Cl127 2.58", "Cl129": "Hf126 2.50, Hf107 2.69"}, "bader_charges_e": {"Hf126": 2.58, "Cl129": -0.68}, "gap_eV": {"r²SCAN+rVV10": 4.51, "HSE06-D3(BJ)": 5.58}, "band_edges_from_the_vacuum_eV": {"r²SCAN+rVV10": {"highest_filled": -7.71, "lowest_empty": -3.21}, "HSE06-D3(BJ)": {"highest_filled": -8.43, "lowest_empty": -2.85}}, "dipole_e_Å": -0.51}, {"state": "the arriving gas", "is": "a molecule of HO", "stiff_vibrations_per_cm": [3717], "bonded_neighbours_Å": {"O130": "H131 0.97"}, "bader_charges_e": {"O130": -0.56}, "moments_muB": {"molecule": 1.0, "O130": 0.96}, "homo_lumo_gap_eV": {"r²SCAN+rVV10": 2.34, "HSE06-D3(BJ)": 4.1}}, {"state": "the surface after the step", "is": "a minimum", "lengths_Å": {"Hf126–O130": 2.08}, "stiff_vibrations_per_cm": [3762, 3811], "bonded_neighbours_Å": {"Hf126": "O116 1.98, O121 2.06, O130 2.08, O96 2.26, Cl128 2.35, Cl127 2.60", "O130": "H131 0.97, Hf126 2.08, Hf107 2.18"}, "bader_charges_e": {"Hf126": 2.62, "O130": -1.27}, "gap_eV": {"r²SCAN+rVV10": 4.87, "HSE06-D3(BJ)": 6.0}, "band_edges_from_the_vacuum_eV": {"r²SCAN+rVV10": {"highest_filled": -7.6, "lowest_empty": -2.73}, "HSE06-D3(BJ)": {"highest_filled": -8.34, "lowest_empty": -2.34}}, "dipole_e_Å": -0.42, "other_bonds_since_the_reactants": "Hf107–O130 formed"}, {"state": "the leaving gas", "is": "an atom of Cl", "bonded_neighbours_Å": {"Cl129": "none"}, "bader_charges_e": {"Cl129": 0.0}, "moments_muB": {"molecule": 1.0, "Cl129": 1.0}}]}, "structures": {"about": "Positions in Å of the reacting groups and the atoms that hold them, with the vacuum along +z. The slab is periodic in its plane, so two bonded atoms may be printed a cell apart. The minima and saddles are r²SCAN+rVV10's.", "the surface before the step": "O96 0.76 12.42 15.27; Hf107 -0.72 10.76 15.06; O116 1.17 10.12 16.15; O121 2.75 12.79 16.84; Hf126 1.08 11.72 17.34; Cl127 -0.01 14.03 17.65; Cl128 2.11 11.03 19.34; Cl129 -1.26 10.89 17.69", "the surface after the step": "O96 0.75 12.42 15.23; Hf107 -0.72 10.77 15.08; O116 1.20 10.08 16.15; O121 2.73 12.78 16.85; Hf126 1.08 11.66 17.34; Cl127 -0.06 13.97 17.68; Cl128 1.93 10.98 19.42; O130 -0.91 11.05 17.24; H131 -1.55 11.76 17.42"}, "run_times": ["search for the lowest product with the learned potential PET-MAD and D3(BJ), 2 runs (131 atoms): 524 to 595 s each on 16 vCPUs (AMD EPYC).", "first guesses at the step's saddles with the learned potential PET-MAD and D3(BJ) (131 atoms): 490 s on 16 vCPUs (AMD EPYC).", "relaxations with a learned potential, and not DFT (129 atoms): 31 s on one shared H100.", "checks of the proposed structures with the learned potential PET-MAD and D3(BJ) (131 atoms): 30 s on 8 vCPUs (AMD EPYC).", "r²SCAN+rVV10 relaxation in our DFT code, with the learned potential PET-MAD choosing the steps, 13 runs (126 to 130 atoms): 44 to 385 s each on 16 vCPUs (AMD EPYC, Intel Xeon).", "r²SCAN+rVV10 single point in our DFT code, with a search for lower electronic states, 13 runs (126 to 130 atoms): 99 to 337 s each on 16 vCPUs (AMD EPYC, Intel Xeon).", "r²SCAN+rVV10 relaxation of a molecule in our DFT code, with the learned potential PET-MAD choosing the steps, 3 runs (1 to 5 atoms): 17 to 76 s each on 8 vCPUs (AMD EPYC).", "r²SCAN+rVV10 single point of a molecule in our DFT code, with a search for lower electronic states, 3 runs (1 to 5 atoms): 20 to 132 s each on 8 vCPUs (AMD EPYC).", "search for the step's paths with the learned potential PET-MAD and D3(BJ) (131 atoms): 6,326 s on 16 vCPUs (AMD EPYC).", "rev-vdW-DF2 single point of a molecule in our DFT code, with a search for lower electronic states, 2 runs (1 to 2 atoms): 20 to 61 s each on 8 vCPUs (AMD EPYC).", "RPBE single point of a molecule in our DFT code, with a search for lower electronic states, 2 runs (1 to 2 atoms): 9 to 25 s each on 8 vCPUs (AMD EPYC).", "HSE06-D3(BJ) single point of a molecule in our DFT code, with a search for lower electronic states, 2 runs (1 to 2 atoms): 11 to 29 s each on 8 vCPUs (AMD EPYC).", "ωB97M-V single point of a molecule in our DFT code, with a search for lower electronic states, 2 runs (1 to 2 atoms): 33 to 355 s each on 8 vCPUs (AMD EPYC, Intel Xeon).", "rev-vdW-DF2 single point in our DFT code, with a search for lower electronic states, 4 runs (129 to 130 atoms): 66 to 92 s each on 16 vCPUs (AMD EPYC).", "RPBE single point in our DFT code, with a search for lower electronic states, 4 runs (129 to 130 atoms): 62 to 89 s each on 16 vCPUs (AMD EPYC).", "HSE06-D3(BJ) single point in our DFT code, with a search for lower electronic states, 3 runs (129 to 130 atoms): 20 to 24 s each on one H200.", "ωB97M-V single point in our DFT code, with a search for lower electronic states, 3 runs (129 to 130 atoms): 49 to 54 s each on one H200.", "r²SCAN+rVV10 force constants by finite differences in our DFT code, 4 runs (129 to 130 atoms): 763 to 1,014 s each on 16 vCPUs (AMD EPYC, Intel Xeon).", "r²SCAN+rVV10 force constants by finite differences in our DFT code, 2 runs (1 to 2 atoms): 64 to 90 s each on 8 vCPUs (AMD EPYC).", "r²SCAN+rVV10 search for saddles and their ends in our DFT code, with the learned potential PET-MAD choosing the steps (131 atoms): 34,286 s on 16 vCPUs (Intel Xeon).", "HSE06-D3(BJ) single point in our DFT code, with a search for lower electronic states (130 atoms): 787 s on 16 vCPUs (Intel Xeon).", "ωB97M-V single point in our DFT code, with a search for lower electronic states (130 atoms): 3,534 s on 16 vCPUs (Intel Xeon)."]}